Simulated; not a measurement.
{"formula": "Er2CrS4", "space_group": "Pca2_1", "property": "refractive index and optical absorption", "method": {"name": "r²SCAN by independent particles, moved to HSE06's gap, without excitons, local fields, phonons or spin–orbit coupling", "program": "our DFT code", "known_error": "We have no test on magnets or with 4f electrons held in the core, and in our tests on 54 other crystals with direct gaps over 1.2 eV, it missed the refractive index measured below the gap by 3% on average."}, "notes": ["HSE06 can open a false gap in a magnetic chalcogenide, pnictide or intermetallic compound of V, Cr, Fe, Co or Ni that is really a metal, or make a real gap far too wide: in one of our tests three times the measured one.", "The onsets share the error of HSE06's gap. In our tests on 44 magnetic insulators of 3d metals, HSE06 missed the measured gap, mostly an edge of absorption, by 0.7 eV on average, and was usually too wide.", "The remaining notes are on the crystal's structure and ground state.", "Er is calculated as trivalent, with its 4f electrons held in the core, so their moment and levels are left out. Its PAW file is pslibrary's, regenerated with an added f projector that was set by agreement with VASP.", "r²SCAN can choose the wrong magnetic order, or give one to a crystal that really has none.", "r²SCAN puts the magnetic metals Cr, Fe and Co too low in energy beside many of their compounds, so this crystal's energy above the hull may be too high."], "caution": "Some of these results are doubtful; see the notes after them.", "values": {"refractive_index_at_long_wavelengths": 2.79, "electronic_permittivity": 7.78, "refractive_index_at_589_nm": 2.71, "refractive_index_at_589_nm_by_polarisation": {"along a": 3.44, "along b": 1.95, "along c": 2.71}, "birefringence_at_long_wavelengths": 0.367, "birefringence_at_589_nm": 1.484, "abbe_number": null, "onset_of_direct_absorption_at_1_per_μm_eV": 1.49, "onset_above_band_gap_eV": 0.3, "onset_of_direct_absorption_at_10_per_μm_eV": 1.78, "direct_absorption_at_589_nm_per_μm": 21, "efficiency_of_an_ideal_solar_cell_0.5_μm_thick_by_direct_absorption_percent": 25.9}, "structure": {"cell": {"a": 12.497, "b": 7.452, "c": 12.477}, "sites": [["Er", "4a", 0.1076, 0.1132, 0], ["Er", "4a", 0.1286, 0.6146, 0.3608], ["Er", "4a", 0.1343, 0.8649, 0.6963], ["Er", "4a", 0.135, 0.3649, 0.693], ["Cr", "4a", 0.11, 0.6149, 0.9932], ["Cr", "4a", 0.1272, 0.1166, 0.3637], ["S", "4a", 0.0087, 0.1166, 0.8081], ["S", "4a", 0.0287, 0.6151, 0.5551], ["S", "4a", 0.0266, 0.6173, 0.8171], ["S", "4a", 0.0513, 0.1168, 0.5476], ["S", "4a", 0.2095, 0.1138, 0.1873], ["S", "4a", 0.2116, 0.6157, 0.1638], ["S", "4a", 0.2253, 0.8543, 0.9146], ["S", "4a", 0.2386, 0.3508, 0.9081]], "relaxed_in": "r²SCAN", "starting_structure": "a measured one from the Crystallography Open Database"}, "ground_state": {"method": "r²SCAN", "program": "our DFT code", "energy_above_hull_meV_per_atom": 24, "magnetic_order_without_4f_moments": "antiferromagnetic"}, "notes_on_the_results": {"notes": ["Every transition is moved up by 0.90 eV, which makes the least direct gap 1.19 eV, as in HSE06. That is also its band gap.", "The transition across r²SCAN's least direct gap, at Γ, is weak: its Kane energy 2|p|²/m is 0.01 eV, as a mean over polarisations (0.00 along a, 0.04 along b and 0.00 along c). No transition at that point up to 3.0 eV higher has a mean Kane energy of 1 eV.", "Some polarisation reaches 1 per μm at 1.47 eV, and at 1.72 eV all of them do, a spread of 0.25 eV. By axis, it is first reached at 1.70 eV along a, 1.47 eV along b and 1.47 eV along c.", "Up to 8 eV, the mean ε₂, smoothed by 0.1 eV, has peaks of 6.6 at 1.9 eV and 8.3 at 5.6 eV.", "Light of 589 nm lies above the direct gap, so the index there is the real part of a complex one, which we haven't tested and which can change fast with the wavelength. The mean index doesn't rise from 656 nm to 486, where it is 3.14 and 2.10, so it has no Abbe number.", "Sunlight (AM1.5G) offers 40.3 mA/cm² above the band gap of 1.19 eV, of which a film 500 nm thick on a mirror, with no reflection at its front, absorbs 31.6. With only the radiative loss of a perfect absorber with that gap, a film's efficiency would be 25.9%. That is as uncertain as the absorption near the edge.", "The shift exceeds the gap that it corrects, so the strength of the absorption near the edge is uncertain. Where that absorption is strong, the index is uncertain too, even at long wavelengths. In a magnet one shift for all transitions is crude, and those within an ion's own shell, which colour many such crystals, are missing. The 4f electrons of Er are held in the core, so every transition from or to them is missing, and the real crystal can absorb light below these onsets.", "The remaining notes are on the crystal's structure and ground state.", "Calculated moments can open a gap as narrow as this crystal's in one that is really a metal, as r²SCAN's do in TaSe₂, though a real gap may also be wider."]}, "run_times": {"this_property": ["Our DFT code, HSE06 single point with band energies (56 atoms, 4 k-points, bands at 6 k-points, spin-polarised): 70 min on 32 vCPUs (Intel Xeon).", "Our DFT code, r²SCAN single point with independent-particle optics (56 atoms, 45 k-points, 580 bands, k·p interpolation between the k-points, spin-polarised): 25 min on 16 vCPUs (Intel Xeon).", "Our DFT code, r²SCAN single point with independent-particle optics (56 atoms, 45 k-points, 1 k-point for the optics, 187 empty bands, spin-polarised): 14 min on 16 vCPUs (Intel Xeon).", "Together these used 48 vCPU-hours."]}}